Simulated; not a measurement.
{"series": "One layer on MoSi₂N₄, parallel, on a common lattice", "what_changes": "the upper layer", "about": "These values are gathered from the members' own records, and the series may have further members that aren't given here. A pair of members is compared in the methods that have both. The methods disagree on it if two put it in opposite orders, each by more than any stated margin, and it's otherwise too close to tell if one is within that margin. Signs are counted likewise. A percentage is null where the mean size is within the margin. Agreement between methods doesn't show that they're right.", "quantities": [{"quantity": "the size of the change in the potential's step between the two hollow stackings, in mV", "methods_and_checks": ["Plane-wave PAW DFT in VASP, for free-standing layers with static nuclei, each in its method's own structure. Any values in HSE06 or the RPA are instead single points on the r²SCAN+rVV10 structures. Each layer's type of structure is assumed, and it may never have been made in that form. r²SCAN+rVV10's steps are 10% off measured ones in bilayers and 20% in thicker stacks, for BN and dichalcogenides. It puts MoS₂'s above those of WS₂, MoSe₂ and WSe₂, where the one study of all four puts it lowest. Barriers, binding energies and gaps weren't checked against measurements, and the one wall's width that was is 51% too large. "], "members": [{"member": "MoSiGeN₄ (N–Ge–N–Mo–N–Si–N from the bottom)", "r²SCAN+rVV10": 223.5, "LDA": 228.1, "HSE06-D3(BJ)": 220.7}, {"member": "MoSiGeN₄ (N–Si–N–Mo–N–Ge–N from the bottom)", "r²SCAN+rVV10": 286.5, "LDA": 300.1, "HSE06-D3(BJ)": 278.0}, {"member": "MoSi₂N₄", "r²SCAN+rVV10": 258.7, "LDA": 271.2, "HSE06-D3(BJ)": 251.1}, {"member": "WSiGeN₄ (N–Ge–N–W–N–Si–N from the bottom)", "r²SCAN+rVV10": 222.1, "LDA": 233.3, "HSE06-D3(BJ)": 219.6}, {"member": "WSiGeN₄ (N–Si–N–W–N–Ge–N from the bottom)", "r²SCAN+rVV10": 291.6, "LDA": 304.6, "HSE06-D3(BJ)": 284.3}, {"member": "WSi₂N₄", "r²SCAN+rVV10": 264.1, "LDA": 275.8, "HSE06-D3(BJ)": 255.6}], "agreement": {"margin": 1.0, "all methods": {"on_each_member's_sign": {"agree": 6, "disagree": 0}, "on_each_pair's_order": {"agree": 14, "disagree": 1}}, "LDA against r²SCAN+rVV10": {"on_each_member's_sign": {"agree": 6, "disagree": 0}, "on_each_pair's_order": {"agree": 14, "disagree": 1}, "mean_difference": 11.1, "mean_absolute_difference_as_percent_of_the_mean_size": 4.3, "mean_absolute_difference_in_changes_between_members_as_percent_of_their_mean_size": 9.4}, "HSE06-D3(BJ) against r²SCAN+rVV10": {"on_each_member's_sign": {"agree": 6, "disagree": 0}, "on_each_pair's_order": {"agree": 15, "disagree": 0}, "mean_difference": -6.2, "mean_absolute_difference_as_percent_of_the_mean_size": 2.4, "mean_absolute_difference_in_changes_between_members_as_percent_of_their_mean_size": 8.7}}}, {"quantity": "the barrier to sliding out of the lower hollow, in meV per cell"}, {"quantity": "the binding energy, in meV/Å²"}, {"quantity": "the spacing in the lower hollow, in Å", "methods_and_checks": ["Plane-wave PAW DFT in VASP, for free-standing layers with static nuclei, each in its method's own structure. Any values in HSE06 or the RPA are instead single points on the r²SCAN+rVV10 structures. Each layer's type of structure is assumed, and it may never have been made in that form. r²SCAN+rVV10's steps are 10% off measured ones in bilayers and 20% in thicker stacks, for BN and dichalcogenides. It puts MoS₂'s above those of WS₂, MoSe₂ and WSe₂, where the one study of all four puts it lowest. Barriers, binding energies and gaps weren't checked against measurements, and the one wall's width that was is 51% too large. "], "members": [{"member": "MoSiGeN₄ (N–Ge–N–Mo–N–Si–N from the bottom)", "r²SCAN+rVV10": 2.905, "LDA": 2.904}, {"member": "MoSiGeN₄ (N–Si–N–Mo–N–Ge–N from the bottom)", "r²SCAN+rVV10": 2.99, "LDA": 2.993}, {"member": "MoSi₂N₄", "r²SCAN+rVV10": 2.996, "LDA": 2.999}, {"member": "WSiGeN₄ (N–Ge–N–W–N–Si–N from the bottom)", "r²SCAN+rVV10": 2.918, "LDA": 2.907}, {"member": "WSiGeN₄ (N–Si–N–W–N–Ge–N from the bottom)", "r²SCAN+rVV10": 2.987, "LDA": 2.994}, {"member": "WSi₂N₄", "r²SCAN+rVV10": 2.994, "LDA": 2.999}], "agreement": {"margin": 0.005, "all methods": {"on_each_member's_sign": {"agree": 6, "disagree": 0}, "on_each_pair's_order": {"agree": 8, "disagree": 0, "too_close_to_tell": 7}}, "LDA against r²SCAN+rVV10": {"on_each_member's_sign": {"agree": 6, "disagree": 0}, "on_each_pair's_order": {"agree": 9, "disagree": 0, "too_close_to_tell": 6}, "mean_difference": 0.001, "mean_absolute_difference_as_percent_of_the_mean_size": 0.2, "mean_absolute_difference_in_changes_between_members_as_percent_of_their_mean_size": 15.7}}}, {"quantity": "the gap in the hollow that is lower in r²SCAN+rVV10, in eV", "methods_and_checks": ["Plane-wave PAW DFT in VASP, for free-standing layers with static nuclei, each in its method's own structure. Any values in HSE06 or the RPA are instead single points on the r²SCAN+rVV10 structures. Each layer's type of structure is assumed, and it may never have been made in that form. r²SCAN+rVV10's steps are 10% off measured ones in bilayers and 20% in thicker stacks, for BN and dichalcogenides. It puts MoS₂'s above those of WS₂, MoSe₂ and WSe₂, where the one study of all four puts it lowest. Barriers, binding energies and gaps weren't checked against measurements, and the one wall's width that was is 51% too large. "], "members": [{"member": "MoSiGeN₄ (N–Ge–N–Mo–N–Si–N from the bottom)", "r²SCAN+rVV10": 0.989, "LDA": 0.839, "HSE06": 1.429}, {"member": "MoSiGeN₄ (N–Si–N–Mo–N–Ge–N from the bottom)", "r²SCAN+rVV10": 1.548, "LDA": 1.386, "HSE06": 2.006}, {"member": "MoSi₂N₄", "r²SCAN+rVV10": 1.767, "LDA": 1.596, "HSE06": 2.246}, {"member": "WSiGeN₄ (N–Ge–N–W–N–Si–N from the bottom)", "r²SCAN+rVV10": 1.594, "LDA": 1.375, "HSE06": 2.107}, {"member": "WSiGeN₄ (N–Si–N–W–N–Ge–N from the bottom)", "r²SCAN+rVV10": 1.309, "LDA": 1.196, "HSE06": 1.673}, {"member": "WSi₂N₄", "r²SCAN+rVV10": 1.525, "LDA": 1.391, "HSE06": 1.938}], "agreement": {"margin": 0.02, "all methods": {"on_each_member's_sign": {"agree": 6, "disagree": 0}, "on_each_pair's_order": {"agree": 12, "disagree": 2, "too_close_to_tell": 1}}, "LDA against r²SCAN+rVV10": {"on_each_member's_sign": {"agree": 6, "disagree": 0}, "on_each_pair's_order": {"agree": 12, "disagree": 0, "too_close_to_tell": 3}, "mean_difference": -0.158, "mean_absolute_difference_as_percent_of_the_mean_size": 10.9, "mean_absolute_difference_in_changes_between_members_as_percent_of_their_mean_size": 13.7}, "HSE06 against r²SCAN+rVV10": {"on_each_member's_sign": {"agree": 6, "disagree": 0}, "on_each_pair's_order": {"agree": 15, "disagree": 0}, "mean_difference": 0.445, "mean_absolute_difference_as_percent_of_the_mean_size": 30.5, "mean_absolute_difference_in_changes_between_members_as_percent_of_their_mean_size": 20.2}}}]}